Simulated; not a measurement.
{"title": "Selective deposition: MoO₂Cl₂ [dichlorodioxomolybdenum] on a layer of the inhibitor AcOH [acetic acid] on bare C54-TiSi₂(001)", "layer": {"each_molecule_binds_by": "AcOH → C₂H₃O₂* + H*", "molecules_in_the_full_cell": 5, "molecules_per_nm2": 3.2, "note": "The layer is taken as given here, whether or not it would form and last at a process's temperature."}, "notation": "A star marks what is bound to the surface, and an inhibitor's group is written as its formula in square brackets.", "series": [{"series": "Selective deposition: MoO₂Cl₂ [dichlorodioxomolybdenum] on a layer of AcOH [acetic acid] on each surface", "what_changes": "the surface"}, {"series": "Selective deposition: each precursor on a layer of AcOH [acetic acid] on bare C54-TiSi₂(001)", "what_changes": "the precursor"}, {"series": "Selective deposition: MoO₂Cl₂ [dichlorodioxomolybdenum] on a layer of each inhibitor on bare C54-TiSi₂(001)", "what_changes": "the inhibitor"}], "method": {"slab": "The slab was cut from the bulk crystal, with 4 atomic layers. The lowest 2 are held at the bulk's places. Learned potentials proposed the layer's packing. For this record DFT relaxed all but the 48 held atoms of the slab's 136 (Ti₃₂Si₆₄C₁₀H₂₀O₁₀), in a periodic cell of 12.55 by 12.62 Å at 98° (1.57 nm²) that is 22.5 Å high. Those atoms and that height are the full layer's.", "dft": "Plane-wave PAW DFT, with a cutoff of 540 eV (around which the plane waves fade out), a 2×2 mesh of k-points shifted from Γ by 0.5 and 0.5 of a step, Gaussian smearing of 0.2 eV and a dipole correction. Each gas is one molecule in a box, at the same cutoff. Structures were converged on r²SCAN+rVV10's own forces, to 0.05 eV/Å, or at worst 0.1, unless a doubt says otherwise, by our optimiser, in which a learned potential only chooses the next point. Each energy is then a single point with a search for lower electronic states, magnetic ones included. The values in optB88-vdW and rev-vdW-DF2 are such single points on r²SCAN+rVV10's structures, and not those methods' own minima or saddles.", "search": "The structures were proposed by the potential PET-MAD (PET-MAD-S 1.6, learned from r²SCAN without spin), with D3(BJ) added. For binding, the whole precursor was dropped on the layer from up to 32 starts, and the lowest were briefly annealed with the layer. A reaction's own start counts as bound too, unless the potential's way in to it has a hump that would hinder it. A lower start behind such a hump is noted, or listed as a reaction if it binds by over 1.8 eV. Each search's energies count from the lowest, in DFT, of a few forms of the layer alone, among them any lower one that it had itself made. These reactions were searched, unless a note says otherwise: the sort that is fastest on the clean face and up to two others, at the roomiest places that the layer leaves, and the likeliest of a few sorts of attack on the inhibitor. For each, the precursor was lowered into the layer from up to 32 starts, held with its bonds half made, and annealed. The lowest structures were climbed to saddles, or scanned along those bonds. Where the top was low, the precursor was also drawn back out by stages, to look for a higher point on its way in. DFT then converged the best path's top and its products, but didn't follow the path between them. A saddle has a negative curvature in DFT along the reacting bonds, and may have soft unstable motions besides. Where none was reached, the top is a structure that springs held, without the springs' energy, which can lie above or below the true saddle. Where the way in has a top too, the values are for the one whose free energy at 500 K is estimated to be higher, and each rate takes whichever is higher by its own method and temperature. A second learned potential also annealed some of the best structures, and its structure is used where DFT found that clearly lower. A lower pose or path, or another reaction altogether, may exist.", "states": "All of these are r²SCAN+rVV10's, unless a key names another method. An atom's number is its place in the cell, and a bonded neighbour is any atom within about 1.3 times the sum of the covalent radii, which at a saddle can be a mere contact. Energies count from the surface before the step, with any arriving gas far away. Atoms' moments are Hirshfeld's. The dipole is the whole cell's, and is positive where its positive end is on top. The room above a site is the mean distance to the inhibitors' nearest heavy atom from points 1.5, 3 and 4.5 Å above it, each counted up to 6 Å. Positions are those of the precursor and the atoms that hold it, with the vacuum along +z.", "rates": "Rates are by transition-state theory, from each named method's energies on r²SCAN+rVV10's structures, with a value for each temperature. The spread is the range of the methods' logarithms. rev-vdW-DF2 and optB88-vdW are close kin, so their agreement shows little. Gases are ideal, with their translation, rigid rotation, symmetry number and spin. Vibrations from the clean face are r²SCAN+rVV10's harmonic ones for the same sort of state without the inhibitor, so they leave out any entropy that crowding takes. Estimated vibrations come from a rule of ours, which turns a gas's rigid motions into soft vibrations and is fitted to calculated ones, so their prefactors are only typical ones. On 919 calculated states, most of them outside that fit, it misses the free energy's thermal part by 12% on average (about 13-fold in a rate at 280 °C), and by far more with bulky ligands, so it's shifted to match a like calculated state where there is one. Every site is taken to cover 0.2 nm², to match the calculated one, to ignore its neighbours and to trap each molecule that strikes it while it's empty. Desorption follows from that by detailed balance. “At once” marks a constant over kT/h, about 10¹³ s⁻¹, where this theory fails and no spread is given. A reaction's rate is how fast an unreacted site is converted for good, if that were its only reaction. A product can fall back until its by-product leaves, or until a further step uses it up, which is assumed to take a second. Only the time that a site spends unreacted is counted, so a rate can exceed that step's. A reaction with no barrier, whose product lies below the bound molecule, is taken straight from the gas, with no wait as that molecule, so its rate is an upper limit. The rate includes the wait for a molecule, so it can't exceed the collisions, and methods that all reach that limit may still differ on the barrier. Tunnelling, other conformers and a weakly bound molecule's free gliding are left out, so the spread isn't the whole error. These are single steps on an ideal face, and not rates of growth."}, "known_errors": ["This method's transition states missed our check against measurements: r²SCAN+rVV10 put 18 of 19, mostly of small molecules on silicon and metals, lower against the gas than experiments do, and was off by 0.38 eV on average (76% of their mean size, or 3.7 decades in a rate at 250 °C), and rev-vdW-DF2 by 0.30 eV (59%). A second check judged r²SCAN+rVV10's mean errors by pass marks that we fixed beforehand. Its measurements are mostly of small molecules, and its desorptions mostly of weakly bound ones, near 200 K. The 55 free-energy barriers to desorption from metals were 22% off, mostly too high, which passes, but is no better than guessing one value for all (rev-vdW-DF2 was 30% off, mostly too low, and misses). Without Au and Ag r²SCAN+rVV10's error is 32%, which would miss. The 31 on bare oxides and graphite were 18% off, which passes (rev-vdW-DF2 was 29% off, and misses). The 20 prefactors of desorption were 1.5 decades off, mostly too high, which only just passes, but is no better than guessing one value for all. The 16 free-energy barriers to a first reaction on metals were 26% off, mostly too low, which misses (rev-vdW-DF2 was 26% off, mostly too low, and misses). The 14 free-energy barriers to a layer's decomposition on metals were 51% off, mostly too high, which misses, and is no better than guessing one value for all (rev-vdW-DF2 was 50% off, and misses). The worst was four times too high, in a perfect layer that left its fragments no free site, and 3 more layers gave no value. The 10 chances that a precursor reacts at a collision were 4.2 decades off, too high in 8, which misses, and is no better than guessing one value for all (rev-vdW-DF2 was 4.0 decades off, too high in 8, and misses). About half of those references are our estimates from the dose that saturates a face, whereas the calculation is for its best site. The 12 chances that H₂ or CH₄ reacts at a collision with a metal were 1.6 decades off, too high in 12, which passes (rev-vdW-DF2 was 1.0 decades off, too high in 10, and passes). The 43 full layers' densities were 27% off, which misses. On metals the outcome was right for 42 of 43 molecules that react on heating, and 18 of 27 that leave whole, which misses. Another 5 of its slowest cases hadn't ended. No rate was checked for a precursor of Mo, Ru or Hf, on a native oxide, or for any precursor on a layer.", "The layer is one packing in a small periodic cell, on an ideal slab, and a missing molecule repeats in every cell. A real layer has a range of gaps, and boundaries and dirt, and can spread aside to make room. A co-reactant can also change it, as by hydrolysing a silane's remaining ligands. So these numbers don't say whether a real film grows. No barrier in a layer has been checked against a measurement.", "Forty cases on layers were searched again, from another seed and with twice the effort. In r²SCAN+rVV10, 76 bound states moved by 0.06 eV on average (5% of the binding), and three were lower by 0.2 to 0.9 eV. 126 reactions' tops moved by 0.15 eV (13% of their mean distance from the gas's level): 12 were lower by 0.2 to 1.3 eV, and 14 higher by 0.2 to 1.0. So the fastest rate at 250 °C moved over a hundredfold on 17 of 75 faces. Both searches share their potentials and their rules for sites, and can miss the same path.", "Outside the rates, energies are electronic ones, extrapolated to no smearing, with no zero-point, thermal or entropy terms and no spin–orbit coupling. They hold for this slab and coverage, and the slab's size wasn't varied for this case.", "These are calculated steps on ideal slabs, and no forecast of whether or where a film grows, even where the methods agree. A rule that we built on such steps called 22 of 50 published cases of selective deposition rightly (44%), where always saying “no selectivity” gets 25.", "The TiSi₂(001) slab isn't in its lowest form. The values here count from the slab as it was prepared, unless they say otherwise. We didn't test whether a state has taken a lower form."], "on_the_full_layer": {"the_layer_alone": {"room_above_the_roomiest_site_Å": 3.8, "work_function_eV": 3.73, "dipole_e_Å": 0.13}, "binding": {"value": {"quantity": "adsorption energy of the whole precursor, which is negative where it binds", "eV": {"r²SCAN+rVV10": -2.15, "optB88-vdW": -1.97, "rev-vdW-DF2": -1.85}, "agreement": "The slab's 3 methods with dispersion agree on the sign, and span 0.30 eV, or 14% of r²SCAN+rVV10's value."}, "held_by": "bonding of its O to the face's Ti, bonding of its Cl to the face's Ti and bonding of its Mo to the face's Si", "shortest_distances_Å": {"its Mo to the face's Si": 2.62, "its Cl to the face's Ti": 2.43, "its O to the face's Ti": 1.8}, "height_of_its_Mo_above_the_undisturbed_layer's_highest_heavy_atom_Å": -1.9, "bader_charge_of_the_bound_molecule_e": -1.16}, "reactions": [{"sort": "scission of its Mo–Cl bond", "equation": "MoO₂Cl₂ → MoO₂Cl* + Cl*", "outcome": "Its products didn't keep their bonds as DFT relaxed them."}], "not_searched": ["No further reaction was searched, since in the learned potential the precursor reacts freely with the face itself."], "rates": {"celsius": [250, 400, 550], "gas_pressure_Pa": 10, "log10_collisions_with_a_site_per_second": [4.2, 4.2, 4.1], "the_whole_molecule": {"vibrations": "estimated", "entropy_of_adsorption_J_per_mol_K_at_400_C_and_1_bar": -216, "desorption": {"log10_prefactor_per_second_at_400_C": 19.2, "arrhenius_activation_energy_eV_at_400_C": {"r²SCAN+rVV10": 1.95, "rev-vdW-DF2": 1.65, "optB88-vdW": 1.77}, "log10_rate_constant_per_second": {"r²SCAN+rVV10": [0.4, 4.6, 7.3], "rev-vdW-DF2": [3.3, 6.9, 9.1], "optB88-vdW": [2.2, 6.0, 8.4], "spread": [2.9, 2.3, 1.8]}}, "log10_share_of_sites_taken_if_it_did_not_react": {"r²SCAN+rVV10": [0.0, -0.6, -3.2], "rev-vdW-DF2": [-0.1, -2.7, -5.0], "optB88-vdW": [0.0, -1.9, -4.3], "spread": [0.1, 2.1, 1.8]}}}, "notes_on_the_results": {"doubts": ["No reaction with lasting products was found, which doesn't show that there is none."]}}, "on_the_layer_with_one_molecule_missing": {"the_layer_alone": {"room_above_the_roomiest_site_Å": 4.6, "work_function_eV": 3.57, "dipole_e_Å": 0.27}, "binding": {"value": {"quantity": "adsorption energy of the whole precursor, which is negative where it binds", "eV": {"r²SCAN+rVV10": -3.13, "optB88-vdW": -2.96, "rev-vdW-DF2": -2.82}, "agreement": "The slab's 3 methods with dispersion agree on the sign, and span 0.31 eV, or 10% of r²SCAN+rVV10's value."}, "held_by": "bonding of its O to the face's Ti, bonding of its Mo to the face's Si and bonding of its Cl to the face's Ti", "shortest_distances_Å": {"its Cl to the face's Ti": 2.39, "its Mo to the face's Si": 2.58, "its O to the face's Ti": 1.81}, "height_of_its_Mo_above_the_undisturbed_layer's_highest_heavy_atom_Å": -1.9, "bader_charge_of_the_bound_molecule_e": -1.29, "notes": ["optB88-vdW's values are less sure, since the program warned of the layer alone (density in vacuum).", "rev-vdW-DF2's values are less sure, since the program warned of the layer alone (density in vacuum)."]}, "reactions": [{"sort": "scission of its Mo–Cl bond", "equation": "MoO₂Cl₂ → MoO₂Cl* + Cl*", "outcome": "DFT converged a saddle, which in the learned potential leads from the whole precursor to the products. On the way in between the inhibitors, the potential found no hump that lay above both its own top of the reaction and a level 1.1 eV under the gas. That top lies below the bound precursor, so no barrier from there was found.", "values": [{"quantity": "energy of the saddle, from the layer and the gas apart", "eV": {"r²SCAN+rVV10": -3.14, "optB88-vdW": -2.96, "rev-vdW-DF2": -2.81}, "agreement": "The slab's 3 methods with dispersion agree on the sign, and span 0.33 eV, or 11% of r²SCAN+rVV10's value."}, {"quantity": "reaction energy with all the products on the surface, from the layer and the gas apart", "eV": {"r²SCAN+rVV10": -3.47, "optB88-vdW": -3.21, "rev-vdW-DF2": -3.06}, "agreement": "The slab's 3 methods with dispersion agree on the sign, and span 0.41 eV, or 12% of r²SCAN+rVV10's value."}], "notes": ["optB88-vdW's values are less sure, since the program warned of the layer alone (density in vacuum).", "rev-vdW-DF2's values are less sure, since the program warned of the layer alone (density in vacuum)."], "states": [{"state": "the reaction's top", "energy_eV": -3.14, "lengths_Å": {"Mo129–Cl132": 2.97, "Mo129–Si94": 2.52, "Cl132–Si82": 2.78}, "height_of_its_Mo_above_the_undisturbed_layer's_highest_heavy_atom_Å": -2.1, "bonded_neighbours_Å": {"Si82": "Si60 2.41, Si96 2.47, Si92 2.56, Ti76 2.54, Ti50 2.56, Ti74 2.66, Ti78 2.96", "Si94": "Si70 2.37, Si81 2.57, Si85 2.82, Ti50 2.42, Ti77 2.55, Ti74 2.63, Ti78 2.80, Mo129 2.52", "Mo129": "O131 1.88, O130 1.93, Cl133 2.32, Cl132 2.97, Si85 2.43, Si94 2.52", "Cl132": "Ti74 2.50, Mo129 2.97"}, "bader_charges_e": {"Si82": -0.35, "Si94": -0.56, "Mo129": 1.4, "Cl132": -0.62}, "moments_muB": {"cell": 0.63, "Si82": 0.0, "Si94": 0.02, "Mo129": 0.45, "Cl132": 0.03}, "work_function_eV": 4.35, "dipole_e_Å": -0.4}, {"state": "the products on the surface", "energy_eV": -3.47, "lengths_Å": {"Mo129–Cl132": 3.64, "Mo129–Si94": 2.54, "Cl132–Si82": 2.3}, "height_of_its_Mo_above_the_undisturbed_layer's_highest_heavy_atom_Å": -2.1, "bonded_neighbours_Å": {"Si82": "Cl132 2.30, Si96 2.47, Si60 2.52, Si92 2.53, Ti76 2.55, Ti50 2.65, Ti74 2.66, Ti78 2.97", "Si94": "Si70 2.40, Si81 2.51, Si85 2.92, Ti50 2.47, Ti77 2.58, Ti74 2.61, Ti78 2.82, Mo129 2.54", "Mo129": "O131 1.87, O130 1.92, Cl133 2.36, Si85 2.37, Si94 2.54", "Cl132": "Si82 2.30, Ti74 2.58"}, "bader_charges_e": {"Si82": -0.03, "Si94": -0.57, "Mo129": 1.34, "Cl132": -0.7}, "moments_muB": {"cell": 0.68, "Si82": 0.0, "Si94": 0.04, "Mo129": 0.64, "Cl132": 0.01}, "work_function_eV": 4.43, "dipole_e_Å": -0.47}]}, {"sort": "the reaction of a pose as DFT relaxed it", "equation": "MoO₂Cl₂ → its products* (Mo–Cl parted)", "outcome": "A pose that the learned potential had reached from the gas, with springs keeping the precursor whole, reacted as DFT relaxed it. No barrier before that pose was searched for.", "values": [{"quantity": "reaction energy with all the products on the surface, from the layer and the gas apart", "eV": {"r²SCAN+rVV10": -3.74, "optB88-vdW": -3.52, "rev-vdW-DF2": -3.39}, "agreement": "The slab's 3 methods with dispersion agree on the sign, and span 0.35 eV, or 9% of r²SCAN+rVV10's value."}], "notes": ["optB88-vdW's values are less sure, since the program warned of the layer alone (density in vacuum).", "rev-vdW-DF2's values are less sure, since the program warned of the layer alone (density in vacuum)."], "states": [{"state": "the products on the surface", "energy_eV": -3.74, "height_of_its_Mo_above_the_undisturbed_layer's_highest_heavy_atom_Å": -2.1, "bonded_neighbours_Å": {"Mo129": "O131 1.83, O130 2.14, O108 2.18, Cl133 2.34, Si94 2.44, Si81 2.60"}, "bader_charges_e": {"Mo129": 1.51}, "work_function_eV": 4.53, "dipole_e_Å": -0.56}], "positions_Å": {"the products on the surface": "Ti74 2.46 11.80 12.45; Ti77 3.24 16.24 12.75; Ti78 6.89 13.41 12.59; Si81 1.57 14.33 12.37; Si82 4.97 11.21 12.55; Si94 4.30 13.90 12.24; O108 1.40 12.29 14.13; Mo129 3.10 13.65 14.35; O130 3.96 11.76 13.82; O131 3.51 15.43 14.50; Cl132 6.47 13.29 14.86; Cl133 3.15 12.94 16.58"}}], "not_searched": ["No further reaction was searched, since in the learned potential the precursor reacts freely with the face itself."], "rates": {"celsius": [250, 400, 550], "gas_pressure_Pa": 10, "log10_collisions_with_a_site_per_second": [4.2, 4.2, 4.1], "the_whole_molecule": {"vibrations": "estimated", "entropy_of_adsorption_J_per_mol_K_at_400_C_and_1_bar": -191, "desorption": {"log10_prefactor_per_second_at_400_C": 17.9, "arrhenius_activation_energy_eV_at_400_C": {"r²SCAN+rVV10": 2.92, "rev-vdW-DF2": 2.6, "optB88-vdW": 2.74}, "log10_rate_constant_per_second": {"r²SCAN+rVV10": [-10.3, -4.0, 0.0], "rev-vdW-DF2": [-7.2, -1.6, 1.9], "optB88-vdW": [-8.6, -2.6, 1.1], "spread": [3.1, 2.4, 1.9]}}, "log10_share_of_sites_taken_if_it_did_not_react": {"r²SCAN+rVV10": [0.0, 0.0, 0.0], "rev-vdW-DF2": [0.0, 0.0, 0.0], "optB88-vdW": [0.0, 0.0, 0.0], "spread": [0.0, 0.0, 0.0]}}, "reactions": [{"equation": "MoO₂Cl₂ → MoO₂Cl* + Cl*", "note": "By r²SCAN+rVV10 at 400 °C its product mostly falls back, so its rate rests on the assumed further step, and would be higher if that is quicker, as when its parts move apart on the metal or one of them desorbs.", "vibrations": "from the clean face and estimated", "over_its_transition_state_from_the_bound_molecule": {"log10_prefactor_per_second_at_400_C": 13.2, "log10_rate_constant_per_second": {"r²SCAN+rVV10": [12.5, 12.7, 12.8], "rev-vdW-DF2": [12.4, 12.6, 12.7], "optB88-vdW": [12.5, 12.7, 12.8], "spread": [0.1, 0.1, 0.1]}}, "log10_rate_per_site_per_second_if_it_were_the_only_reaction": {"r²SCAN+rVV10": [3.9, 3.2, 2.6], "rev-vdW-DF2": [3.2, 2.5, 2.0], "optB88-vdW": [3.2, 2.5, 2.1], "spread": [0.7, 0.7, 0.6]}}, {"equation": "MoO₂Cl₂ → its products* (Mo–Cl parted)", "note": "No barrier was found on the path to its product, so its rate is an upper limit.", "vibrations": "estimated", "log10_chance_that_a_colliding_molecule_reacts_before_it_leaves": {"r²SCAN+rVV10": [0.0, 0.0, 0.0], "rev-vdW-DF2": [0.0, 0.0, 0.0], "optB88-vdW": [0.0, 0.0, 0.0], "spread": [0.0, 0.0, 0.0]}, "log10_rate_per_site_per_second_if_it_were_the_only_reaction": {"r²SCAN+rVV10": [4.2, 4.2, 4.1], "rev-vdW-DF2": [4.2, 4.2, 4.1], "optB88-vdW": [4.2, 4.2, 4.1], "spread": [0.0, 0.0, 0.0]}}]}}, "notes_on_the_results": {"doubts": ["This four-layer slab takes a slight (2×1) distortion, which is calculated and not a measured one."]}, "run_times": ["annealing of the layer with the learned potential PET-MAD and D3(BJ), 2 runs (128 to 136 atoms): 236 to 418 s each on 16 vCPUs (AMD EPYC, Intel Xeon).", "search for the precursor's poses on the layer with the learned potential PET-MAD and D3(BJ), 2 runs (133 to 141 atoms): 691 to 747 s each on 16 vCPUs (AMD EPYC).", "search for the precursor's reaction in the layer with the learned potential PET-MAD and D3(BJ), 2 runs (133 to 141 atoms): 1,584 to 2,648 s each on 16 vCPUs (AMD EPYC).", "r²SCAN+rVV10 relaxation of a molecule in the DFT code, with the learned potential PET-MAD choosing the steps (5 atoms): 22 s on 8 vCPUs (AMD EPYC).", "r²SCAN+rVV10 single point of a molecule in the DFT code, with a search for lower electronic states (5 atoms): 33 s on 8 vCPUs (AMD EPYC).", "r²SCAN+rVV10 relaxation, with the learned potential PET-MAD choosing the steps, 9 runs (128 to 141 atoms): 42 to 418 s each on 16 vCPUs (AMD EPYC, Intel Xeon).", "anneals by molecular dynamics, and relaxations with a learned potential, and not DFT, 3 runs (133 to 141 atoms): 125 to 146 s each on one shared H100.", "r²SCAN+rVV10 single point, with a search for lower electronic states, 9 runs (128 to 141 atoms): 329 to 2,327 s each on 16 vCPUs (AMD EPYC, Intel Xeon).", "rev-vdW-DF2 single point, with a search for lower electronic states, 8 runs (128 to 141 atoms): 248 to 855 s each on 16 vCPUs (AMD EPYC, Intel Xeon).", "optB88-vdW single point, with a search for lower electronic states, 8 runs (128 to 141 atoms): 260 to 760 s each on 16 vCPUs (AMD EPYC, Intel Xeon).", "rev-vdW-DF2 single point of a molecule in the DFT code, with a search for lower electronic states (5 atoms): 16 s on 8 vCPUs (AMD EPYC).", "optB88-vdW single point of a molecule in the DFT code, with a search for lower electronic states (5 atoms): 15 s on 8 vCPUs (AMD EPYC).", "r²SCAN+rVV10 search for a saddle in the DFT code, with the learned potential PET-MAD choosing the steps (133 atoms): 770 s on 16 vCPUs (Intel Xeon)."]}